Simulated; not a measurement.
{"material": "amorphous SiO₂/largely crystalline HfO₂ with an oxide layer of 75% Sn and 25% Nd", "family": "dipole layers between amorphous silica and largely crystalline hafnia", "design": {"dopant": "Sn", "codopant": "Nd", "share": 25}, "added_cations_1e14_per_cm2": {"Nd": 1.81, "Sn": 5.44}, "method": "Learned potentials made this structure. NEP89 quenched the two films, and PET-MAD relaxed them, and then, with every mass set to 25 u, melted the middle of the stack at 5000 K, held it at 3200 K for 4.5 ps, cooled it to 1400 K in 9 ps and then to 100 K, and relaxed it. r²SCAN in our DFT code at 500 eV (PAW, Γ point, dipole correction) then relaxed it for up to 12 steps, towards 0.12 eV/Å. Atoms tagged 0 stayed where the potentials put them, and those tagged 2 moved as one body. The undoped stacks' and crystalline oxides' values were calculated beforehand in our DFT code, with the same PAW files. A threshold shift is the vacuum step of a blank, which is the same stack with a layer of HfO₂, less this stack's. The learned potential is poor for open 4f shells, so it melted La in place of Nd, and only the DFT relaxation tells the two apart. There Nd is trivalent, with its 4f electrons held in the core, so their levels are left out of the gap.", "check_against_measurements": "This method missed its check: for six elements, differences between mean shifts were 0.32 V off, where 0.25 was allowed and predicting no change gives 0.44. That supports a large change's direction, and not its size. The other quantities are unchecked. No measured shift was compared for Nd. No measured shift was compared for Sn.", "limits": "There is no silicon channel, gate metal or fixed charge, and the layer was put at the interface by hand. The potentials have no explicit long-range electrostatics. PET-MAD's energies favour large dipoles more than r²SCAN's do, so it probably exaggerates differences between layers. The slab's free faces can set its gap. The melt's height is fixed by an assumed volume for each oxide, which the added thickness mostly repeats.", "note": "This is one small glass. Its step scatters from glass to glass by 0.6 to 1.2 V, depending on the layer, so only the mean of many is a prediction. A state's shares are as our DFT code divides it among the atoms, and another division would give other shares.", "caution": "Some of these results are doubtful; see the notes after them.", "zero_of_the_shifts": "The blank only adds HfO₂ to HfO₂, which should shift nothing, yet its vacuum step lies 0.26 ± 0.05 V from that of the stack with no layer, for an unknown cause. So the zero of these shifts is unsure by about that much, and those from the blank were mostly more negative than the measured ones. This layer's mean shift is negative from the blank and positive from the stack with no layer, so the calculation doesn't show which way it moves a threshold.", "threshold_shift_of_all_cells_V": {"mean": -0.174, "standard_error": 0.07, "cells": 122, "mean_from_the_stack_with_no_layer": 0.072}, "r2SCAN": {"vacuum_step_hafnia_less_silica_eV": -1.031, "slab_gap_eV": 2.644, "highest_filled_state_shares": {"O": 0.93, "Si": 0.0, "Hf": 0.06, "Sn": 0.01, "Nd": 0.01}, "lowest_empty_state_shares": {"O": 0.61, "Si": 0.01, "Hf": 0.05, "Sn": 0.32, "Nd": 0.01}, "threshold_shift_V": -0.259, "largest_force_left_eV_per_angstrom": 0.325, "dopants": {"Nd": {"effective_coordination_number": 4.96, "oxygen_bond_angstrom": 2.398, "share_of_its_oxygens_on_Si": 0.22, "share_of_its_oxygens_on_Hf": 0.56}, "Sn": {"effective_coordination_number": 4.72, "oxygen_bond_angstrom": 2.01, "share_of_its_oxygens_on_Si": 0.21, "share_of_its_oxygens_on_Hf": 0.62}}, "Si_O_Si_bridges": 44, "oxygens_on_one_Si": 8, "O_O_bonds": 0}, "structure_from_the_learned_potentials": {"cell_angstrom": [10.5, 10.5, 29.0], "elements": "O Si O Si O O O Si Si Si Si O O O O O O O Si O O O O O O O O Si Si O O O Si Si Si Si O O O O O Si O Si Si O O Si O O O Si Si Si O O Si O O O O O O O O O O Si Si O O Si O O O Hf Hf O O O O Hf Hf O O Hf O O O Hf Hf O Hf O O O O O O Hf Hf Hf O Hf Hf O O O O O O O O O Hf Hf Hf O O O O Hf Hf O O O Hf O O Hf O Hf Hf O Hf O O O O Hf O O O O O O Sn O Sn Sn O O O O O O O Nd Nd O Sn O O Sn Sn O O", "tags": "00011100100010000111001100100010110000110000111000011111110011111011111012211122112222122111112111222211121111111112222122222211112121212212222211111111111111111111111", "positions_angstrom": [[5.39, 8.342, 5.663], [2.246, 3.444, 5.747], [2.34, 6.485, 7.731], [3.796, 7.936, 10.919], [8.746, 4.752, 10.463], [6.477, 6.779, 12.669], [1.194, 2.421, 5.029], [0.856, 8.887, 6.245], [7.33, 4.358, 9.811], [4.861, 2.137, 6.361], [2.404, 6.354, 6.102], [0.125, 1.775, 7.354], [9.791, 9.328, 10.06], [1.341, 10.381, 5.808], [5.27, 7.155, 7.978], [6.27, 3.005, 6.373], [5.158, 4.375, 8.222], [3.99, 2.806, 10.337], [2.412, 9.954, 12.615], [6.56, 5.499, 14.96], [3.773, 2.955, 5.454], [7.704, 4.504, 8.257], [9.732, 7.511, 11.94], [4.29, 4.034, 16.712], [3.962, 6.274, 5.733], [1.108, 8.76, 7.843], [2.502, 7.953, 9.949], [6.443, 4.4, 7.226], [5.823, 9.786, 6.277], [7.312, 9.922, 5.688], [7.499, 0.016, 10.362], [1.628, 7.661, 5.507], [7.445, 6.429, 13.932], [7.586, 0.233, 11.991], [0.986, 2.712, 8.334], [5.941, 8.342, 8.834], [6.418, 5.698, 6.234], [5.719, 9.681, 7.905], [3.504, 8.838, 12.202], [0.357, 5.189, 11.527], [4.353, 1.982, 7.912], [0.433, 1.247, 5.851], [5.031, 0.62, 5.803], [8.786, 10.09, 6.24], [10.179, 6.143, 12.663], [5.122, 8.507, 10.199], [4.123, 6.434, 11.427], [1.553, 7.498, 8.744], [9.752, 8.802, 5.977], [9.444, 0.815, 5.389], [1.853, 4.984, 5.412], [2.632, 2.228, 11.018], [10.278, 5.127, 9.992], [5.574, 5.786, 11.746], [0.96, 9.505, 12.105], [9.37, 1.428, 17.738], [10.004, 9.064, 11.651], [6.479, 2.934, 9.82], [0.121, 3.906, 8.982], [8.699, 10.322, 7.856], [7.542, 8.252, 9.067], [6.35, 5.519, 10.372], [6.367, 10.103, 12.891], [0.293, 6.541, 9.3], [1.611, 2.051, 9.734], [2.088, 3.343, 7.346], [2.386, 3.285, 12.266], [8.392, 9.64, 9.3], [4.98, 2.971, 9.09], [7.785, 1.775, 12.385], [8.937, 9.932, 12.497], [5.295, 6.881, 6.377], [2.811, 0.834, 16.514], [7.804, 0.626, 23.967], [7.476, 9.376, 22.153], [4.816, 5.847, 19.882], [7.594, 0.647, 18.562], [2.335, 7.599, 16.33], [10.245, 0.631, 23.916], [4.947, 9.382, 21.957], [6.196, 9.463, 18.408], [2.708, 4.145, 18.004], [1.113, 4.126, 22.442], [2.553, 4.125, 23.969], [4.994, 7.631, 23.915], [8.95, 5.876, 23.542], [6.059, 4.154, 20.22], [7.804, 4.126, 23.971], [2.226, 2.376, 22.154], [10.191, 2.312, 19.767], [2.209, 7.765, 18.558], [3.401, 5.513, 14.697], [4.562, 1.91, 16.464], [8.481, 1.44, 20.069], [2.554, 0.625, 23.968], [1.134, 9.49, 17.886], [1.212, 2.509, 18.123], [3.648, 7.648, 20.045], [7.476, 2.377, 22.155], [3.698, 5.875, 23.543], [3.699, 9.374, 23.542], [6.363, 4.128, 22.443], [0.961, 7.52, 20.186], [0.021, 5.791, 19.815], [2.207, 0.62, 18.585], [2.226, 9.376, 22.154], [3.553, 4.28, 19.829], [9.638, 4.186, 18.376], [8.832, 6.54, 19.021], [0.757, 4.032, 20.388], [0.859, 6.435, 13.71], [3.631, 2.273, 18.333], [2.41, 9.925, 14.232], [2.794, 0.811, 11.796], [4.997, 2.387, 19.844], [1.113, 0.626, 22.443], [8.95, 2.377, 23.544], [10.245, 4.131, 23.912], [10.199, 2.383, 21.958], [7.756, 0.112, 15.555], [7.804, 7.626, 23.968], [1.114, 7.626, 22.44], [8.949, 9.376, 23.543], [2.554, 7.625, 23.966], [10.198, 9.385, 21.956], [10.197, 5.885, 21.957], [4.755, 9.422, 19.851], [3.581, 9.344, 18.089], [3.608, 0.555, 20.06], [4.927, 6.021, 16.068], [2.226, 5.875, 22.154], [3.366, 9.429, 15.918], [6.363, 7.626, 22.442], [8.715, 3.967, 15.913], [6.363, 0.626, 22.442], [10.005, 6.707, 16.35], [7.476, 5.875, 22.156], [10.245, 7.631, 23.913], [6.238, 7.518, 20.229], [3.699, 2.375, 23.544], [4.948, 2.382, 21.96], [4.994, 4.13, 23.915], [4.995, 0.628, 23.914], [4.947, 5.885, 21.958], [6.806, 6.432, 17.41], [0.937, 0.837, 20.175], [7.455, 7.932, 18.672], [5.063, 0.05, 15.64], [10.313, 2.907, 16.646], [3.765, 3.898, 13.541], [8.687, 9.371, 18.117], [1.472, 5.823, 18.328], [10.045, 1.632, 15.151], [6.106, 0.678, 20.274], [8.802, 5.632, 13.439], [4.959, 8.014, 15.442], [5.352, 4.396, 12.518], [9.908, 9.932, 16.166], [7.744, 2.288, 14.486], [1.379, 4.195, 16.152], [6.439, 9.342, 14.729], [4.073, 6.209, 17.959], [7.8, 7.851, 14.656], [8.623, 5.509, 17.165], [1.278, 6.1, 15.559], [6.114, 1.918, 17.874], [4.782, 2.562, 14.572]]}, "structure_after_r2SCAN": {"cell_angstrom": [10.5, 10.5, 29.0], "elements": "O Si O Si O O O Si Si Si Si O O O O O O O Si O O O O O O O O Si Si O O O Si Si Si Si O O O O O Si O Si Si O O Si O O O Si Si Si O O Si O O O O O O O O O O Si Si O O Si O O O Hf Hf O O O O Hf Hf O O Hf O O O Hf Hf O Hf O O O O O O Hf Hf Hf O Hf Hf O O O O O O O O O Hf Hf Hf O O O O Hf Hf O O O Hf O O Hf O Hf Hf O Hf O O O O Hf O O O O O O Sn O Sn Sn O O O O O O O Nd Nd O Sn O O Sn Sn O O", "tags": "00011100100010000111001100100010110000110000111000011111110011111011111012211122112222122111112111222211121111111112222122222211112121212212222211111111111111111111111", "positions_angstrom": [[5.39, 8.342, 5.663], [2.246, 3.444, 5.747], [2.34, 6.485, 7.731], [3.816, 7.925, 10.907], [8.775, 4.71, 10.478], [6.488, 6.898, 12.613], [1.194, 2.421, 5.029], [0.856, 8.887, 6.245], [7.355, 4.372, 9.811], [4.861, 2.137, 6.361], [2.404, 6.354, 6.102], [0.125, 1.775, 7.354], [9.788, 9.294, 9.967], [1.341, 10.381, 5.808], [5.27, 7.155, 7.978], [6.27, 3.005, 6.373], [5.158, 4.375, 8.222], [3.997, 2.778, 10.321], [2.363, 9.901, 12.49], [6.521, 5.736, 14.963], [3.773, 2.955, 5.454], [7.704, 4.504, 8.257], [9.608, 7.524, 11.872], [4.06, 4.103, 16.403], [3.962, 6.274, 5.733], [1.108, 8.76, 7.843], [2.544, 7.951, 9.918], [6.443, 4.4, 7.226], [5.823, 9.786, 6.277], [7.312, 9.922, 5.688], [7.534, 0.036, 10.334], [1.628, 7.661, 5.507], [7.435, 6.596, 13.914], [7.774, 0.411, 11.908], [0.986, 2.712, 8.334], [5.941, 8.342, 8.834], [6.418, 5.698, 6.234], [5.719, 9.681, 7.905], [3.533, 8.818, 12.212], [0.35, 5.239, 11.583], [4.353, 1.982, 7.912], [0.433, 1.247, 5.851], [5.031, 0.62, 5.803], [8.786, 10.09, 6.24], [10.126, 6.22, 12.676], [5.14, 8.528, 10.206], [4.173, 6.416, 11.363], [1.553, 7.498, 8.744], [9.752, 8.802, 5.977], [9.444, 0.815, 5.389], [1.853, 4.984, 5.412], [2.632, 2.178, 10.96], [10.3, 5.119, 10.028], [5.67, 5.862, 11.667], [1.019, 9.341, 11.85], [9.61, 1.334, 17.338], [10.003, 9.036, 11.542], [6.475, 2.965, 9.835], [0.121, 3.906, 8.982], [8.699, 10.322, 7.856], [7.537, 8.248, 9.054], [6.444, 5.631, 10.285], [6.594, 10.535, 12.997], [0.317, 6.534, 9.33], [1.609, 2.02, 9.697], [2.088, 3.343, 7.346], [2.405, 3.225, 12.209], [8.38, 9.632, 9.27], [4.99, 2.972, 9.083], [8.072, 1.96, 12.146], [9.068, 10.017, 12.422], [5.295, 6.881, 6.377], [2.804, 1.009, 16.214], [8.07, 0.684, 23.578], [7.742, 9.434, 21.765], [5.198, 5.91, 19.431], [7.696, 0.686, 18.035], [2.519, 7.445, 15.99], [10.511, 0.689, 23.527], [5.214, 9.44, 21.569], [6.342, 9.46, 17.942], [2.676, 4.151, 17.897], [1.38, 4.184, 22.054], [2.82, 4.183, 23.58], [5.261, 7.688, 23.527], [9.216, 5.934, 23.154], [6.35, 4.178, 19.845], [8.07, 4.184, 23.582], [2.493, 2.434, 21.766], [10.313, 2.356, 19.414], [2.518, 7.711, 18.258], [3.492, 5.54, 14.24], [4.552, 2.044, 16.204], [8.571, 1.57, 19.55], [2.82, 0.683, 23.58], [1.378, 9.531, 17.154], [1.264, 2.556, 17.783], [3.924, 7.683, 19.719], [7.742, 2.435, 21.766], [3.965, 5.933, 23.155], [3.966, 9.432, 23.154], [6.63, 4.185, 22.055], [1.214, 7.521, 19.801], [0.145, 5.846, 19.488], [2.337, 0.656, 18.273], [2.492, 9.434, 21.765], [3.877, 4.355, 19.467], [9.66, 4.159, 18.294], [8.91, 6.552, 18.87], [1.132, 4.128, 19.919], [0.722, 6.668, 13.767], [3.675, 2.316, 18.109], [2.13, 9.955, 14.083], [2.792, 0.747, 11.698], [5.187, 2.452, 19.485], [1.379, 0.684, 22.054], [9.216, 2.434, 23.155], [10.511, 4.189, 23.524], [10.465, 2.441, 21.57], [7.666, 0.313, 15.661], [8.071, 7.684, 23.579], [1.38, 7.684, 22.052], [9.216, 9.434, 23.154], [2.82, 7.682, 23.578], [10.464, 9.443, 21.568], [10.464, 5.943, 21.568], [4.964, 9.496, 19.501], [3.67, 9.412, 17.83], [3.774, 0.591, 19.742], [4.653, 6.159, 15.718], [2.492, 5.932, 21.765], [3.223, 9.512, 15.697], [6.63, 7.684, 22.054], [8.567, 3.779, 15.855], [6.629, 0.683, 22.053], [9.622, 6.576, 16.226], [7.743, 5.933, 21.768], [10.511, 7.689, 23.524], [6.465, 7.684, 19.918], [3.965, 2.433, 23.156], [5.215, 2.44, 21.571], [5.26, 4.188, 23.526], [5.261, 0.686, 23.526], [5.214, 5.943, 21.57], [6.703, 6.271, 17.594], [1.061, 0.835, 19.801], [7.666, 7.991, 18.348], [4.927, 0.163, 15.376], [10.372, 2.847, 16.219], [3.903, 3.896, 13.288], [8.883, 9.4, 17.778], [1.43, 5.903, 17.815], [9.985, 1.636, 14.714], [6.3, 0.689, 19.853], [8.743, 5.716, 13.439], [4.912, 8.17, 15.236], [5.542, 4.414, 12.358], [9.962, 10.032, 15.754], [7.592, 2.326, 14.233], [1.27, 4.217, 15.765], [6.415, 9.51, 14.73], [4.047, 6.271, 17.697], [7.81, 8.066, 14.555], [8.421, 5.27, 17.16], [0.977, 6.174, 15.641], [6.157, 2.037, 17.535], [5.052, 2.67, 14.344]]}, "notes_on_the_results": {"known_limit": "Where our DFT code holds a lanthanide's 4f shell in the core, it uses pslibrary's PAW files with an added f projector. That projector was set by agreement with VASP, so a repeat in VASP isn't wholly independent. "}, "run_times": ["melt and quench of 2 cells with the learned potential PET-MAD, 64 runs (167 atoms): 2,183 to 5,127 s each on 4 vCPUs (AMD EPYC, Intel Xeon).", "r²SCAN relaxation in our DFT code, 128 runs (167 atoms): 126 to 1,354 s each on 16 vCPUs (AMD EPYC, Intel Xeon).", "HSE06 single point in our DFT code, 3 runs (167 atoms): 932 to 1,155 s each on 16 vCPUs (Intel Xeon)."]}